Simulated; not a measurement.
{"formula": "Sc2ZrCo", "space_group": "P4/mmm", "property": "electric field gradients and quadrupole couplings", "method": {"name": "r²SCAN", "program": "dft", "known_error": "In our tests on 74 crystals, none a known magnet or with a U, 83 quadrupole couplings lay typically 10% from the measured ones, but small ones can be far off, and in four salts with nearly degenerate d orbitals Fe's Mössbauer splittings were mostly 1.6 to 3 times too large."}, "notes": ["The gradients are for atoms at rest. Vzz is the tensor's principal value of largest size. A coupling is the size of eQVzz/h, for the isotope's tabulated quadrupole moment Q (Stone, IAEA, INDC(NDS)-0833, 2021).", "The gradients are those of the magnetic state, whose order, uneven filling of the orbitals or slight distortion can give a site a gradient or an asymmetry that the structure's symmetry forbids. Where it makes a site's atoms differ, the largest is given. An NQR line leaves out the hyperfine field of that order, which would split it.", "The remaining notes are on the crystal's structure and ground state.", "r²SCAN puts the magnetic metals Cr, Fe and Co too low in energy beside many of their compounds, so one that has been made can seem unstable, most of all where that element is among its competing phases.", "r²SCAN can give a metal moments that are too large, or that the real one lacks, and can choose the wrong order."], "caution": "Some of these results are doubtful; see the notes after them.", "values": {"sites": {"Sc": {"Vzz_1e21_V_per_m2": 0.6, "asymmetry": 0.0, "Vzz_axis": "along c (towards a neighbouring Sc)", "isotope": "45Sc", "quadrupole_coupling_size_MHz": 3.21, "highest_NQR_line_MHz": 0.688}, "Zr": {"Vzz_1e21_V_per_m2": 0.12, "asymmetry": 0.0, "isotope": "91Zr", "quadrupole_coupling_size_MHz": 0.524, "highest_NQR_line_MHz": 0.157}, "Co": {"Vzz_1e21_V_per_m2": 0.2, "asymmetry": 0.0, "isotope": "59Co", "quadrupole_coupling_size_MHz": 2.03, "highest_NQR_line_MHz": 0.434}}}, "structure": {"cell": {"a": 3.199, "c": 7.714}, "sites": [["Sc", "2g", 0, 0, 0.3029], ["Zr", "1c", 0.5, 0.5, 0], ["Co", "1d", 0.5, 0.5, 0.5]], "relaxed_in": "r²SCAN", "starting_structure": "a calculated one from the Alexandria database"}, "ground_state": {"method": "r²SCAN", "program": "dft", "energy_above_hull_meV_per_atom": 52, "magnetic_order": "antiferromagnetic"}, "notes_on_the_results": {"notes": ["At Zr and Co, a coarser mesh of k-points may change the gradient by up to a quarter, or by 0.04 × 10²¹ V/m² where it is small."]}, "run_times": {"this_property": ["r²SCAN single point with electric field gradients, 2 runs (8 atoms, spin-polarised): 26 s (1,176 k-points) and 68 s (2,592 k-points) on 16 vCPUs (Intel Xeon)."]}}